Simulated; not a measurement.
{"formula": "CsF", "space_group": "Fm-3m", "property": "an insulator's quasiparticle gap, with spin–orbit coupling", "method": {"name": "G₀W₀ with spin–orbit coupling, starting from the crystal as relaxed in r²SCAN", "program": "dft", "run_in": "G₀W₀ with spin–orbit coupling", "as_run": ["G₀W₀ from r²SCAN, by the DFT code, on the structure that r²SCAN relaxed in the DFT code, with the screening's full dependence on frequency and without phonons. Each band edge is then moved as spin–orbit coupling moves it in r²SCAN."], "by_quantity": ["band gap, least direct gap: G₀W₀ from r²SCAN, plus r²SCAN's shift by spin–orbit coupling"], "in_general": "One step of many-body perturbation theory corrects the band edges, usually r²SCAN's. With elements beyond Ni, each then moves as spin–orbit coupling moves it in r²SCAN. Excitons and phonons are left out. On 23 heavy-atom crystals it missed measured gaps by 0.2 eV on average and 0.9 at worst, mostly too wide. Beyond those, CsF's was 0.8 too narrow. Copper's filled d levels make gaps about 1 eV too narrow, probably partly because our basis is incomplete. The DFT code calculates the quasiparticle levels, and r²SCAN's with and without the coupling. Our own scripts extrapolate the first in plane waves and k-points, interpolate them onto the crystal's denser bands, and add the coupling's effect.", "caveats": ["Leaving out phonons usually makes such a gap too wide, but G₀W₀ itself can fall short here, and the two errors then partly cancel: against measured gaps with the phonons' narrowing removed, G₀W₀ from r²SCAN was 0.3 eV too narrow in MgO and 0.9 in LiF.", "No parameter was fitted to measurement, but r²SCAN is G₀W₀'s usual start here because it came nearest to measured gaps in tests, which may have included this crystal."]}, "notes": ["G₀W₀ from r²SCAN, by the DFT code, on the structure that r²SCAN relaxed in the DFT code, with the screening's full dependence on frequency and without phonons. Each band edge is then moved as spin–orbit coupling moves it in r²SCAN.", "Leaving out phonons usually makes such a gap too wide, but G₀W₀ itself can fall short here, and the two errors then partly cancel: against measured gaps with the phonons' narrowing removed, G₀W₀ from r²SCAN was 0.3 eV too narrow in MgO and 0.9 in LiF."], "values": {"band_gap_by_G₀W₀_plus_r²SCAN's_shift_by_spin–orbit_coupling_in_eV": 9.04, "least_direct_gap_by_G₀W₀_plus_r²SCAN's_shift_by_spin–orbit_coupling_in_eV": 9.42, "excess_of_the_least_direct_gap_over_the_band_gap_by_G₀W₀_plus_r²SCAN's_shift_by_spin–orbit_coupling_in_eV": 0.38}, "structure": {"cell": {"a": 6.012}, "sites": [["Cs", "4a", 0, 0, 0], ["F", "4b", 0.5, 0.5, 0.5]], "relaxed_in": "r²SCAN", "starting_structure": "a measured one from the Crystallography Open Database"}, "notes_on_the_results": {"notes": ["Band gap in G₀W₀, with spin–orbit coupling: 9.04 eV, indirect, from X to Γ. The least direct gap is 9.42 eV, at Γ. Without the coupling the band gap is 9.06 eV. The steps and the error that follow are of that gap.", "In r²SCAN, G₀W₀'s two edge states lie 6.14 eV apart. With bare exact exchange in place of r²SCAN's exchange and correlation they would lie 16.4 eV apart, so screening takes back 7.4 eV. The quasiparticles' weights Z are 0.79 at the top and 0.89 at the bottom.", "Convergence: 128 k-points, with the screening and the empty bands cut off at 100 eV, give an unconverged 8.34 eV. Extrapolating the mesh, from 64 and 128 points, changes that by −0.01 eV. Extrapolating the basis, by runs with harder PAW files and cutoffs of up to 600 eV on a coarser mesh, changes it by +0.73 eV. The numerical error is about ±0.09 eV, mostly from the basis."], "on_the_method": {"caveats": ["The numerical error is about ±0.09 eV, mostly from the basis."], "uncertainty_of_the_calculation": {"band gap": "0.09 eV"}}}, "run_times": {"this_calculation": ["G₀W₀@r²SCAN quasiparticle energies with their ground state, 6 runs (2 atoms): from 3 s (2×2×2 k-mesh, 131 bands, 100 eV screening cutoff) to 5.7 min (2×2×2 k-mesh, 1,821 bands, 600 eV screening cutoff) on 4 vCPUs (Intel Xeon), summing to 7.5 min.", "r²SCAN+SOC single point with band energies (2 atoms, 6×6×6 k-mesh, with a search for the band edges over many further k-points): 8 s on 4 vCPUs (Intel Xeon).", "Together these used 30 vCPU-minutes."]}}